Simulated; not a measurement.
{"formula": "K2U3TaO12", "space_group": "C2/m", "property": "band gap", "method": {"name": "HSE06, without phonons or spin–orbit coupling", "program": "dft", "known_error": "We have no test on such magnets, and in our tests on four magnetic dioxides of actinides HSE06 missed the measured gap by 0.3 eV on average."}, "notes": ["Whether the gap is direct is judged in the zone of the magnetic cell, which is twice as large as the crystal's primitive cell and folds its bands.", "Spin–orbit coupling, which is left out, splits a partly filled f shell, and may change this gap markedly.", "The remaining notes are on the crystal's structure and ground state.", "The ground state's moments on uranium are the spins alone, without the orbital moments that spin–orbit coupling brings. The real moments on uranium, and their order, may be quite different, or they may vanish.", "r²SCAN+U can choose the wrong magnetic order, or give one to a crystal that really has none.", "With a U, an order of the f orbitals can distort a crystal far more than it really does."], "caution": "The crystal's structure or ground state is in some doubt; see the notes after the results.", "values": {"band_gap_eV": 2.91, "gap_type": "direct", "least_direct_gap_eV": 2.91, "band_gap_with_spin_orbit_eV": null, "sizes_of_the_largest_moments_within_atomic_spheres_μB": {"U": 0.87}}, "structure": {"cell": {"a": 13.187, "b": 7.962, "c": 7.661, "beta": 123.57}, "sites": [["K", "4i", 0.3141, 0, 0.9706], ["U", "2a", 0, 0, 0], ["U", "4f", 0.25, 0.25, 0.5], ["Ta", "2c", 0, 0, 0.5], ["O", "4i", 0.0619, 0, 0.8017], ["O", "4i", 0.3139, 0, 0.5713], ["O", "8j", 0.1229, 0.1744, 0.5618], ["O", "8j", 0.1335, 0.1957, 0.1866]], "relaxed_in": "r²SCAN+U (U = 1 eV on uranium)", "starting_structure": "a calculated one from the Alexandria database"}, "ground_state": {"method": "r²SCAN+U", "program": "dft", "energy_above_hull_meV_per_atom": 73, "band_gap_eV": 1.48, "band_gap_with_spin_orbit_eV": 1.13, "magnetic_order": "antiferromagnetic", "kind_of_order_is_decided_in_this_method": false}, "notes_on_the_results": {"notes": ["HSE06 with spin–orbit coupling isn't set up here for magnets. The change that the coupling makes in r²SCAN+U would leave a gap of 2.55 eV, but what it does to this partly filled shell there needn't hold in HSE06.", "The remaining notes are on the crystal's structure and ground state.", "The crystal's relaxation began in space group R-3m with 18 atoms in the primitive cell, and didn't keep that symmetry.", "The magnetic order is undecided, since the lowest states are too close to rank with confidence. The spins lie 7.7 Å or more apart and hardly couple, so they would be paramagnetic at all but the lowest temperatures.", "The ground state's band edges weren't searched for again with spin–orbit coupling, so its gap with that may be too wide."]}, "run_times": {"this_property": ["HSE06 single point with band energies, 2 runs (36 atoms, 15 k-points, bands at 5 k-points, spin-polarised): 12 to 22 min each on 32 vCPUs (Intel Xeon).", "PBEsol+U single point, 2 runs (36 atoms, 4 k-points, spin-polarised): 61 s to 1.7 min each on 4 vCPUs (Intel Xeon).", "PBEsol+U search for the lowest filling of the orbitals (36 atoms, 4 k-points, spin-polarised, light settings): 8.9 min on 4 vCPUs (Intel Xeon).", "Together these used 19 vCPU-hours."]}}